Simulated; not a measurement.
{"material": "amorphous Ta₂O₅", "defect": "interstitial Na", "method": "These results are calculated by density functional theory, in the hybrid HSE06 unless a key names another functional. The film is modelled by 6 periodic cells, with no surface, which were chosen from 8 for a low energy and a wide gap. First the learned potential PET-MAD-S 1.6 quenched them from the melt at about 70 K/ps, with springs to keep hot anions from pairing. r²SCAN then aged each by keeping whichever of over 100 local disturbances lowered it, and r²SCAN+rVV10 relaxed it to zero stress. Plain r²SCAN then relaxed its atoms once more. Each site is a random hollow of a cell. The film only relaxes about the defect, and isn't melted or annealed with it, so an impurity that was there during growth may be bonded otherwise. The search can move the defect by a bond or more, and to another place at each charge. Our plane-wave PAW DFT code relaxed each charge at fixed volume and spin, first in r²SCAN (500 eV) from distorted starts and from the neighbouring charges' structures, and then in HSE06 (450 eV) from the best of those, at Γ. Spin–orbit coupling and zero-point motion are left out. Charged cells have Kumagai and Oba's correction, and vertical levels that of Gake et al., both in our own code, with the film's dielectric constants from perturbation theory in r²SCAN, at Γ in one to three of its cells.", "known_error": "In our tests, mostly on vacancies, H and main-group guests in oxides and nitrides, a site's thermodynamic level in HSE06 moved by 0.05 eV in VASP at the same structures (root mean square), by 0.2 in a cell four times as large, and by 0.2 with 60% more starts, which moved a mean of six sites by 0.1. Most hardly moved, and a few by 1 eV or more. Those starts moved HSE06's vertical levels by 0.4 eV, and formation energies in both HSE06 and r²SCAN by 0.2, apart from two sites in Si₃N₄. Where we compared them, HSE06's gaps of such cells lay from about 1.5 eV under measured ones (SiO₂ and AlN) to about 1 over (Nb₂O₅), so whether a level near an edge is in a real film's gap isn't settled.", "check_against_measurements": "In HSE06, eleven vertical levels in amorphous oxides were 0.9 eV from measured absorption, photoemission and detrapping energies (root mean square), which misses our bar of 0.6, though an absorption also has the attraction that these leave out. The error in a change was 1.2 eV, against 2.1 for predicting none. HSE06's thermodynamic levels in two silicate glasses failed against redox potentials in melts: under 80% of pairs were in order, and changes were worse than predicting none. A melt compensates each charge and these cells don't, and the errors follow the defect's charge, by about 1 eV for each unit.", "definitions": "A level is the Fermi level at which two relaxed charges are equal in energy, whatever barrier lies between them. A vertical level keeps the atoms of its first charge, and has no attraction between electron and hole. Each method's edges are its own highest filled and lowest empty levels of the same cell with nothing added. They can be tail states, and they and the film's own traps can lie on the miscoordinated atoms that a fast quench leaves. U is the level at which a charge gains an electron less that at which it loses one. It is given only at sites where every carrier is on or beside the defect, and the spin on the Na changes in both steps with no bond between anions made or broken, so its mean needn't be the difference of the mean levels. A carrier counts as spread if under about half of it lies in a sphere of 15 atoms' volume. So small a cell can't hold a shallow, hydrogen-like state. A state with no unpaired electron is spin-restricted. Each method has its own state of each charge, which is the lowest that it found, except that one with a spread carrier has to be 0.7 eV lower to count, and one with a carrier trapped elsewhere 0.5 eV. Charges that weren't tried can be lower, as the film itself can trap further carriers. A bond is any contact within 0.45 Å of the covalent radii's sum that no third atom bridges at over 80°. Formation energies have the Fermi level at the method's own valence edge, and exchange atoms with bcc Na. They leave out what the glass itself gained, where undoing the defect shows a gain. If the Na held all the change, its formal valence would be the charge. An atom's spin or share is that in its Voronoi cell.", "charges_tried": ["+1", "0"], "site": "3 of 6", "place_angstrom": [3.34, 5.35, 7.52], "the_host_cells_atoms_by_number_of_bonds_in_r2scan": {"O": {"2": 53, "3": 22}, "Ta": {"5": 11, "6": 16, "7": 3}}, "structure_before_relaxing_made_from_the_r2scan_host": {"lattice_angstrom": [[11.624, -0.407, 0.183], [-0.397, 11.579, -0.076], [0.184, -0.077, 10.814]], "positions_angstrom": {"O1": [2.91, 5.74, 5.23], "O2": [9.47, 3.87, 9.41], "O3": [9.46, 6.57, 5.04], "O4": [4.05, 11.35, 11.11], "O5": [1.87, 8.79, 4.01], "O6": [4.8, 4.68, 3.79], "O7": [8.58, 9.22, 6.25], "O8": [9.9, 10.97, 2.96], "O9": [0.18, 5.49, 5.6], "O10": [2.19, 9.93, 1.69], "O11": [-0.23, 8.32, 6.18], "O12": [9.39, 3.57, 1.46], "O13": [-0.16, 4.14, 3.32], "O14": [2.23, 11.22, 5.72], "O15": [3.24, 1.93, 1.43], "O16": [4.48, 6.99, 6.96], "O17": [4.44, 8.81, 9.88], "O18": [5.48, 8.97, 5.09], "O19": [1.56, 3.87, 1.14], "O20": [4.92, 6.21, 9.63], "O21": [5.24, 0.93, 8.6], "O22": [9.74, 9.31, 0.92], "O23": [8.48, 1.84, 3.33], "O24": [10.16, 2.31, 7.24], "O25": [7.59, 8.34, 3.46], "O26": [4.18, 1.59, 3.75], "O27": [10.09, -0.37, 7.92], "O28": [4.41, 3.44, 9.27], "O29": [1.49, 6.33, 2.96], "O30": [11.2, 1.51, 1.53], "O31": [-0.09, 6.08, 8.19], "O32": [5.13, 4.33, 6.66], "O33": [-0.27, 8.4, 2.58], "O34": [5.94, 2.55, 2.35], "O35": [7.23, 10.84, 2.43], "O36": [6.73, 3.68, 8.77], "O37": [1.76, 13.21, -1.05], "O38": [2.32, 7.27, 9.05], "O39": [6.88, 7.98, 7.79], "O40": [6.9, 8.16, 10.64], "O41": [7.65, 4.67, 3.51], "O42": [7.25, 4.02, 0.59], "O43": [9.58, 0.05, 10.85], "O44": [4.47, 10.83, 3.06], "O45": [11.07, 4.9, 0.4], "O46": [9.02, 6.4, 2.07], "O47": [0.69, 7.58, 11.17], "O48": [9.08, 4.74, 6.98], "O49": [2.39, 8.75, 6.8], "O50": [6.99, 10.84, 4.9], "O51": [8.37, 1.56, 9.04], "O52": [4.29, 4.05, 0.85], "O53": [3.9, 2.04, 6.41], "O54": [9.53, 7.35, 7.84], "O55": [-0.35, 10.74, 5.89], "O56": [5.95, 5.96, 11.87], "O57": [0.88, 0.93, 7.91], "O58": [3.18, -1.08, 8.9], "O59": [7.08, 11.04, 7.51], "O60": [3.07, 7.34, 1.13], "O61": [5.25, 8.53, 2.11], "O62": [0.72, -0.31, 0.19], "O63": [7.61, 5.75, 9.79], "O64": [0.04, 9.92, 8.49], "O65": [0.96, 2.04, 5.49], "O66": [4.92, 9.73, 7.63], "O67": [6.52, 6.42, 5.03], "O68": [2.02, 0.41, 3.39], "O69": [6.92, -0.78, 10.13], "O70": [1.96, 4.55, 9.61], "O71": [7.03, 2.34, 6.74], "O72": [9.84, 0.5, 5.37], "O73": [8.9, 9.35, 9.11], "O74": [9.72, 6.78, 10.38], "O75": [2.49, 3.43, 3.85], "Ta76": [10.29, 7.63, 1.27], "Ta77": [10.3, 11.22, 1.13], "Ta78": [0.98, 6.12, 9.67], "Ta79": [8.75, 0.09, 3.91], "Ta80": [5.81, 4.73, 10.26], "Ta81": [4.82, 5.68, 5.52], "Ta82": [10.14, 9.24, 7.38], "Ta83": [10.43, 6.03, 6.7], "Ta84": [1.26, 9.54, 5.57], "Ta85": [11.37, 3.35, 1.74], "Ta86": [1.44, 5.05, 4.26], "Ta87": [9.15, 4.9, 10.83], "Ta88": [5.32, 2.56, 7.62], "Ta89": [5.12, -0.74, 9.55], "Ta90": [1.64, 8.18, 2.1], "Ta91": [2.95, 3.08, 10.59], "Ta92": [7.98, 7.63, 9.27], "Ta93": [4.91, 7.6, 0.51], "Ta94": [6.03, 9.7, 3.36], "Ta95": [8.53, -0.27, 9.2], "Ta96": [7.65, 3.27, 2.39], "Ta97": [1.54, -0.26, 9.19], "Ta98": [6.67, 9.5, 6.53], "Ta99": [4.18, 3.25, 2.73], "Ta100": [2.67, 1.37, 5.02], "Ta101": [3.47, 0.06, 2.2], "Ta102": [11.16, 0.83, 6.7], "Ta103": [8.04, 6.6, 3.88], "Ta104": [8.47, 3.08, 7.84], "Ta105": [3.69, 8.22, 8.07], "Na106": [3.34, 5.35, 7.52]}}, "gap_in_hse06_ev": 4.79, "gap_in_r2scan_ev": 3.71, "levels": [{"charges": "+1/0", "above_valence_edge_in_hse06_ev": 4.49, "below_conduction_edge_in_hse06_ev": 0.3, "above_valence_edge_in_r2scan_ev": 3.61, "notes_on_hse06": ["Here a carrier lies mainly on the film's atoms beyond the defect's first neighbours at charge 0, in a trap that the film has anyway or that the defect made."]}], "states_in_hse06": [{"charge": "+1", "unpaired_electrons": 0, "lowest_of_the_charges_tried_at_fermi_levels": "below 4.49 eV", "formation_energy_in_r2scan_ev": -4.63, "correction_included_in_hse06_ev": 0.18, "bonds_of_the_added_Na": "O at 2.31, O at 2.38, O at 2.42, O at 2.48, O at 2.71 Å", "other_minima": [{"uncorrected_energy_over_this_in_hse06_ev": 0.12, "unpaired_electrons": 0}], "unpaired_electrons_tried_in_either_method": [0], "starts": {"HSE06": 2, "r²SCAN": 6}, "largest_force_ev_per_angstrom": 0.028, "relaxed_positions_of_atoms_that_moved_over_0.15_angstrom": {"O1": [2.86, 5.52, 5.43], "O26": [4.33, 1.78, 4.05], "O29": [1.63, 6.33, 3.07], "O53": [3.74, 2.14, 6.62], "O68": [2.16, 0.49, 3.42], "Na106": [1.84, 3.17, 7.7]}}, {"charge": "0", "unpaired_electrons": 1, "carriers": "some trapped elsewhere in the film", "lowest_of_the_charges_tried_at_fermi_levels": "above 4.49 eV", "formation_energy_in_r2scan_ev": -1.01, "bonds_of_the_added_Na": "O at 2.39, O at 2.47, O at 2.53, O at 2.54, O at 2.60, O at 2.75 Å", "atoms_with_most_spin": [{"atom": "Ta83", "spin": 0.46, "from_the_added_atom_angstrom": 3.5, "bonds": "O at 1.95, O at 1.97, O at 1.97, O at 2.01, O at 2.11, O at 2.13 Å"}, {"atom": "Ta78", "spin": 0.1, "from_the_added_atom_angstrom": 3.2, "bonds": "O at 1.81, O at 1.87, O at 1.89, O at 2.09, O at 2.13 Å"}], "unpaired_electrons_tried_in_either_method": [1], "starts": {"HSE06": 3, "r²SCAN": 22}, "largest_force_ev_per_angstrom": 0.046, "relaxed_positions_of_atoms_that_moved_over_0.15_angstrom": {"O9": [0.21, 5.32, 5.68], "Na106": [0.8, 3.74, 7.58]}}]}